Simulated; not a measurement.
{"formula": "BiCu3Mn4O12", "space_group": "Im-3", "property": "band gap", "method": {"name": "HSE06, without phonons or spin–orbit coupling", "program": "dft", "known_error": "In our tests HSE06 and r²SCAN disagreed on which magnets are half-metals, as on Co₂MnSi and Co₂FeSi, and we have no test of one spin's gap against measurement."}, "notes": ["HSE06 exaggerates a metal's splitting of the spins, and can make a half-metal of one that really has no such gap, or no moments.", "The calculation keeps the crystal's symmetry, so it could miss a gap that needs orbitals or charges to order, or atoms to pair.", "The remaining notes are on the crystal's structure and ground state.", "r²SCAN binds monovalent Cu in oxides too weakly against divalent Cu and the metal, by about 0.1 eV for each Cu atom in our test against measurement. So it makes Cu₂O unstable against CuO and Cu, though the real one is stable.", "r²SCAN+U can choose the wrong magnetic order, or give one to a crystal that really has none."], "caution": "The crystal's structure or ground state is in some doubt; see the notes after the results.", "values": {"band_gap_eV": 0.0, "gap_of_one_spin_eV": 3.34, "sizes_of_the_largest_moments_within_atomic_spheres_μB": {"Mn": 2.93, "Cu": 0.73}}, "structure": {"cell": {"a": 7.3}, "sites": [["Bi", "2a", 0, 0, 0], ["Cu", "6b", 0, 0.5, 0.5], ["Mn", "8c", 0.25, 0.25, 0.25], ["O", "24g", 0, 0.1801, 0.3022]], "relaxed_in": "r²SCAN+U (U = 1.7 eV on Mn)", "starting_structure": "a calculated one from the Materials Project"}, "ground_state": {"method": "r²SCAN+U", "program": "dft", "energy_above_hull_meV_per_atom": 23, "band_gap_eV": 0.0, "band_gap_with_spin_orbit_eV": 0.0, "magnetic_order": "ferrimagnetic"}, "notes_on_the_results": {"notes": ["It is a half-metal in HSE06: the minority spin has a gap of 3.34 eV, with the Fermi level about 1.6 eV above the gap's lower edge.", "In r²SCAN+U it is a half-metal too.", "The remaining notes are on the crystal's structure and ground state.", "The crystal comes out as a metal with its U, which suits insulators: a U favours moments, and an order of charges or orbitals that would open a gap can be missed."]}, "run_times": {"this_property": ["HSE06 single point with band energies, 2 runs (20 atoms, 5×5×5 k-mesh, bands at 6 k-points, spin-polarised): 84 s to 1.8 min each on 16 vCPUs (AMD EPYC).", "PBEsol+U single point, 6 runs (20 atoms, 3×3×3 k-mesh, spin-polarised): 6 to 11 s each on 4 vCPUs (AMD EPYC), summing to 53 s.", "PBEsol+U search for the lowest filling of the orbitals (20 atoms, 3×3×3 k-mesh, spin-polarised, light settings): 7 s on 4 vCPUs (AMD EPYC).", "Together these used 55 vCPU-minutes."]}}